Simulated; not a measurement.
{"formula": "ZrTi4Te8", "space_group": "R-3m", "property": "Bader charges", "method": {"name": "r²SCAN+rVV10, with Bader's analysis of the density", "program": "our DFT code", "known_error": "In our tests on over 100 crystals, our DFT code's and VASP's mean charges of an element differed by 0.01 e in the median, and by about 0.3 e at most, in perchlorates, where our DFT code's match a calculation with all the electrons."}, "notes": ["Sites are numbered by element in the order of the structure's list, and are given only where an element's atoms differ by 0.05 e or more.", "A Bader charge is not an oxidation state: in a salt it's usually smaller, and in an alloy it also counts how the atoms share the space.", "Our own script averages the atoms' charges, and gives any maximum of the density on a bond between two like atoms of a non-metal or metalloid to those atoms.", "Electrons between the atoms, as in an electride, count as an atom's unless the density has a maximum there.", "The values leave out spin–orbit coupling.", "The remaining notes are on the crystal's structure and ground state.", "r²SCAN+rVV10 can give a metal moments that are too large, or that the real one lacks, and can choose the wrong order."], "caution": "The crystal's structure or ground state is in some doubt; see the notes after the results.", "structure": {"cell": {"a": 7.811, "c": 19.954}, "sites": [["Zr", "3a", 0, 0, 0], ["Ti", "3b", 0, 0, 0.5], ["Ti", "9d", 0.5, 0, 0.5], ["Te", "6c", 0, 0, 0.2486], ["Te", "18h", 0.1621, 0.8379, 0.5835]], "relaxed_in": "r²SCAN+rVV10", "starting_structure": "a calculated one from the Alexandria database"}, "values": {"mean_charges_e": {"Zr": 1.7, "Ti": 1.43, "Te": -0.93}, "charges_of_unlike_sites_e": {"Te1": -0.86, "Te2": -0.95}, "mean_basin_volumes_Å3": {"Zr": 15.1, "Ti": 11.5, "Te": 36.3}}, "ground_state": {"method": "r²SCAN+rVV10", "program": "our DFT code", "energy_above_hull_meV_per_atom": 71, "magnetic_order": "ferromagnetic", "kind_of_order_is_decided_in_this_method": false}, "notes_on_the_results": {"notes": ["The remaining notes are on the crystal's structure and ground state.", "The magnetic order is undecided, since the lowest states are too close to rank with confidence."]}, "run_times": {"this_property": ["Our DFT code, r²SCAN+rVV10 single point with Bader charges (13 atoms, 400 k-points, spin-polarised): 79 s on 16 vCPUs (Intel Xeon)."]}}